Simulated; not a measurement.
{"formula": "Cr2C", "space_group": "Pbcn", "property": "plasma frequency and Fermi velocity", "method": {"name": "r²SCAN", "program": "The DFT code and BoltzTraP2 26.3.1", "known_error": "In our tests on 28 metals, its plasma frequencies missed the measured ones by 13% in the median and were mostly too high, most of all in the magnets Fe and FeSn, at 1.7 and 2.6 times the measured."}, "notes": ["BoltzTraP2 interpolated the bands from 680 irreducible k-points. The sums over the Fermi surface are at 300 K, without spin–orbit coupling. The plasma frequency is Drude's, unscreened. All electrons are taken to have one mean free path λ, which isn't calculated. Correlations that make electrons heavier are left out.", "These are the figures of the magnetic order that is given, and can change much with that order.", "The remaining notes are on the crystal's structure and ground state.", "r²SCAN puts the magnetic metals Cr, Fe and Co too low in energy beside many of their compounds, so one that has been made can seem unstable, most of all where that element is among its competing phases.", "r²SCAN can give a metal moments that are too large, or that the real one lacks, and can choose the wrong order."], "caution": "The crystal's structure or ground state is in some doubt; see the notes after the results.", "values": {"plasma_frequency_eV": 2.0, "rms_fermi_velocity_1e5_m_per_s": 1.76, "resistivity_times_mean_free_path_1e-16_ohm_m2": 23.4, "lowest_plasma_frequency_eV": 1.65, "highest_plasma_frequency_eV": 2.2, "resistivity_times_mean_free_path_along_best_axis_1e-16_ohm_m2": 18.6, "resistivity_times_mean_free_path_along_worst_axis_1e-16_ohm_m2": 38.6}, "structure": {"cell": {"a": 4.524, "b": 5.611, "c": 4.99}, "sites": [["Cr", "8d", 0.2381, 0.103, 0.0741], ["C", "4c", 0, 0.3558, 0.25]], "relaxed_in": "r²SCAN", "starting_structure": "a calculated one from the Alexandria database"}, "ground_state": {"method": "r²SCAN", "program": "dft", "energy_above_hull_meV_per_atom": 5, "magnetic_order": "antiferromagnetic"}, "notes_on_the_results": {"notes": ["The plasma frequency is 2.20 eV along c, 2.11 along a and 1.65 along b, with a root mean square of 2.00. On their own k-mesh, these sums have 0.52 states per eV and atom at the Fermi level.", "The resistivity times λ is 18.6 × 10⁻¹⁶ Ω m² along c, 20.7 along a and 38.6 along b, with a harmonic mean of 23.4.", "The remaining notes are on the crystal's structure and ground state.", "Learned potentials relaxed some other structures of this formula and put them higher, and DFT didn't calculate them, so one may still be lower."]}, "run_times": {"this_property": ["r²SCAN single point with band energies, 5 runs (12 atoms, 672 k-points, spin-polarised): from 30 s (bands at 108 k-points) to 57 s (bands at 680 k-points) on 16 vCPUs (AMD EPYC), summing to 3.7 min.", "BoltzTraP2, band interpolation and Boltzmann transport, 3 runs (12 atoms, 12 bands): from 6 s (108 irreducible k-points) to 8 s (680 irreducible k-points) on 4 vCPUs (AMD EPYC), summing to 21 s.", "Together these used 61 vCPU-minutes."]}}